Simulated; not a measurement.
{"formula": "Ag2ICl", "space_group": "I-42d", "property": "refractive index and optical absorption", "method": {"name": "r²SCAN+rVV10 by independent particles, moved to HSE06's gap, without excitons, local fields, phonons or spin–orbit coupling", "program": "dft", "known_error": "In our tests on 54 crystals with direct gaps over 1.2 eV, it missed the refractive index measured below the gap by 3% on average, while Abbe numbers were about a quarter too high, and absorption near the edge was often only half the measured."}, "notes": ["The onsets share the error of HSE06's gap. In our tests on 80 compounds of Cu or Ag, HSE06 missed the measured gap by 0.35 eV on average, and was usually too narrow.", "The remaining notes are on the crystal's structure and ground state.", "r²SCAN+rVV10 puts Cu's and Ag's filled d levels too high, so such a compound's gap is typically 1 to 2 eV too narrow, and can close.", "With spin–orbit coupling a gap in r²SCAN+rVV10 is usually too narrow, so it needn't be nearer the real one than the gap without."], "caution": "Some of these results are doubtful; see the notes after them.", "values": {"refractive_index_at_long_wavelengths": 2.04, "electronic_permittivity": 4.15, "refractive_index_at_589_nm": 2.14, "refractive_index_at_589_nm_by_polarisation": {"across c": 2.13, "along c": 2.16}, "birefringence_at_long_wavelengths": 0.035, "birefringence_at_589_nm": 0.038, "abbe_number": null, "onset_of_direct_absorption_at_1_per_μm_eV": 2.56, "onset_above_band_gap_eV": 0.03, "onset_of_direct_absorption_at_10_per_μm_eV": 4.19, "direct_absorption_at_589_nm_per_μm": 0, "efficiency_of_an_ideal_solar_cell_0.5_μm_thick_by_direct_absorption_percent": 11.1}, "structure": {"cell": {"a": 6.05, "c": 13.096}, "sites": [["Ag", "8d", 0.2828, 0.25, 0.125], ["I", "4a", 0, 0, 0], ["Cl", "4b", 0, 0, 0.5]], "relaxed_in": "r²SCAN+rVV10", "starting_structure": "a calculated one from the Open Quantum Materials Database"}, "ground_state": {"method": "r²SCAN+rVV10", "program": "dft", "energy_above_hull_meV_per_atom": 58, "magnetic_order": "none"}, "notes_on_the_results": {"notes": ["Every transition is moved up by 0.90 eV, which makes the least direct gap 2.53 eV, as in HSE06. That is also its band gap.", "The transition across r²SCAN+rVV10's least direct gap, at Γ, is allowed: its Kane energy 2|p|²/m is 2.54 eV, as a mean over polarisations (3.8 across c and 0.00 along c). That is summed over the 2 transitions within about 0.03 eV of the lowest. Another strong transition lies only 0.08 eV higher, and isn't counted.", "The polarisations' onsets lie close together: their spread, from where one reaches 1 per μm to where all do, is 0.07 eV.", "Up to 10 eV, the mean ε₂, smoothed by 0.1 eV, has peaks of 2.5 at 5.3 eV, 6.5 at 7.8 eV and 6.1 at 8.8 eV.", "The mean index rises by 0.1645 from 656 to 486 nm, for an Abbe number of 6.9, which doesn't count, since the crystal absorbs at or near those wavelengths.", "Sunlight (AM1.5G) offers 5.9 mA/cm² above the band gap of 2.53 eV, of which a film 500 nm thick on a mirror, with no reflection at its front, absorbs 5.4. With only the radiative loss of a perfect absorber with that gap, a film's efficiency would be 11.1%.", "Spin–orbit coupling, which is left out, narrows the least direct gap by 0.15 eV, and may move the onsets by as much."]}, "run_times": {"this_property": ["HSE06 single point with band energies (8 atoms, 75 k-points, bands at 2 k-points): 29 s on 16 vCPUs (Intel Xeon).", "r²SCAN+rVV10 single point with independent-particle optics (8 atoms, 75 k-points, 105 bands, k·p interpolation between the k-points): 37 s on 4 vCPUs (Intel Xeon).", "r²SCAN+rVV10 single point with independent-particle optics (8 atoms, 75 k-points, 1 k-point for the optics, 16 empty bands): 35 s on 4 vCPUs (Intel Xeon).", "Together these used 13 vCPU-minutes."]}}